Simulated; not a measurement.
{"formula": "Li4Tb3DyTe8", "space_group": "R-3m", "property": "effective masses", "method": {"name": "r²SCAN+rVV10 without spin–orbit coupling or phonons, as the bare bands' conductivity masses, averaged over each edge's carriers at 300 K", "program": "Our DFT code and BoltzTraP2 26.3.1", "known_error": "We have no test with 4f electrons in the core, and in our tests against HSE06 with spin–orbit coupling, r²SCAN's mean masses were 8% off for the electrons of 12 semiconductors and 13% off for the holes of nine, which were mostly too light."}, "notes": ["A carrier's mass is the harmonic mean over directions.", "The distance to the next band is the least at one k-point, among the states within 0.1 eV of the edge.", "Spin–orbit coupling on its heavy atoms can change the masses markedly.", "Real 4f levels, which are left out, can lie within the gap, and then take the place of a band edge.", "The calculated cell is nearly 4 copies of a smaller one. That folds the bands, so the next band can be the same one, brought from another wavevector.", "The remaining notes are on the crystal's structure and ground state.", "Tb and Dy are calculated as trivalent, with their 4f electrons held in the core, so those moments and levels are left out. Their PAW files are pslibrary's, regenerated with an added f projector that was set by agreement with VASP.", "Without spin–orbit coupling, a narrow gap in r²SCAN+rVV10 of a compound of Sb, Te, Hg or Tl can be too wide as well as too narrow.", "With spin–orbit coupling a gap in r²SCAN+rVV10 is usually too narrow, so it needn't be nearer the real one than the gap without.", "The ground state's values with spin–orbit coupling are our DFT code's without it, plus the changes that VASP finds in r²SCAN, since our DFT code can't add it with our PAW files that hold 4f electrons in the core."], "caution": "The crystal's structure or ground state is in some doubt; see the notes after the results.", "structure": {"cell": {"a": 8.655, "c": 21.048}, "sites": [["Li", "3a", 0, 0, 0], ["Li", "9e", 0.5, 0, 0], ["Tb", "9d", 0.5, 0, 0.5], ["Dy", "3b", 0, 0, 0.5], ["Te", "6c", 0, 0, 0.252], ["Te", "18h", 0.1662, 0.8338, 0.5851]], "relaxed_in": "r²SCAN+rVV10", "starting_structure": "a calculated one from the Alexandria database"}, "values": {"electron_mass_mₑ": 0.4, "electron_masses_by_direction_mₑ": {"in the ab plane": 0.36, "along c": 0.49}, "electron_density_of_states_mass_mₑ": 0.99, "effective_density_of_conduction_states_at_300_K_per_cm3": 2.5e+19, "distance_to_the_next_conduction_band_eV": 0.0, "hole_mass_mₑ": 0.56, "hole_masses_by_direction_mₑ": {"in the ab plane": 1.1, "along c": 0.28}, "hole_density_of_states_mass_mₑ": 1.5, "effective_density_of_valence_states_at_300_K_per_cm3": 4.6e+19, "distance_to_the_next_valence_band_eV": 0.0}, "ground_state": {"method": "r²SCAN+rVV10", "program": "our DFT code", "energy_above_hull_meV_per_atom": 0, "magnetic_order_without_4f_moments": "none"}, "notes_on_the_results": {"notes": ["Three bands meet at the conduction bottom, to within 5 meV.", "The remaining notes are on the crystal's structure and ground state.", "The ground state's band edges weren't searched for again with spin–orbit coupling, so its gap with that may be too wide."]}, "run_times": {"this_property": ["Our DFT code, r²SCAN+rVV10 single point with band energies, 6 runs (16 atoms, 3×3×3 k-mesh): from 14 s (bands at 19 k-points) to 72 s (bands at 320 k-points) on 16 vCPUs (Intel Xeon), summing to 4.2 min.", "Our DFT code, r²SCAN+rVV10 single point with band energies (16 atoms, 3×3×3 k-mesh, bands at 1 k-point): 18 s on 4 vCPUs (Intel Xeon).", "BoltzTraP2, band interpolation and Boltzmann transport (16 atoms, 6 bands, 604 irreducible k-points): 11 s on 4 vCPUs (AMD EPYC).", "Together these used 69 vCPU-minutes."]}}